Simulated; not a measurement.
{"formula": "Fe3Pd6Al", "space_group": "P2_1/m", "property": "magnetic ground state among collinear orders", "method": {"name": "r²SCAN", "program": "dft", "known_error": "On metals of V to Ni other than oxides and halides in our tests, it told rightly whether a magnet has a net moment or is an antiferromagnet in 82 of 96, made strong magnets' net moments 14% too large on average, and gave moments to 13 of 22 that have no magnetic order. Its competing phases and elements may have used any of our builds. Put on one zero, their energies agreed within 0.13 meV per atom in nine of ten, but about one magnetic run in fifty ended in another state."}, "notes": ["The moments are spins alone, and a site's is that within a sphere whose radius is about 0.4 of its atom's shortest bond.", "A label such as Fe1 counts that element's sites, in the structure's order.", "Moments that are too large can reverse the polarisation's sign, as they do in iron.", "r²SCAN puts the magnetic metals Cr, Fe and Co too low in energy beside many of their compounds, so one that has been made can seem unstable, most of all where that element is among its competing phases.", "In our tests r²SCAN made most magnetic metals' net moments too large, a few by over half. A weak moment can be several times too large, and even a large one may not be real."], "caution": "Some of these results are doubtful; see the notes after them.", "structure": {"cell": {"a": 8.364, "b": 3.884, "c": 8.721, "beta": 93.89}, "sites": [["Fe", "2e", 0.0611, 0.25, 0.393], ["Fe", "2e", 0.2493, 0.25, -0.0018], ["Fe", "2e", 0.8412, 0.25, 0.8008], ["Pd", "2e", 0.1267, 0.25, 0.6901], ["Pd", "2e", 0.3634, 0.25, 0.3103], ["Pd", "2e", 0.5562, 0.25, 0.8981], ["Pd", "2e", 0.6615, 0.25, 0.1945], ["Pd", "2e", 0.7445, 0.25, 0.501], ["Pd", "2e", 0.962, 0.25, 0.1002], ["Al", "2e", 0.4347, 0.25, 0.6167]], "relaxed_in": "r²SCAN", "starting_structure": "a calculated one from the Alexandria database"}, "values": {"magnetic_order": "ferromagnetic", "kind_of_order_is_decided_in_this_method": true, "net_moment_μB_per_formula_unit": 11.07, "magnetisation_T": 0.91, "site_moments_μB": {"Fe1": 3.37, "Fe2": 3.43, "Fe3": 3.28, "Pd1": 0.32, "Pd2": 0.16, "Pd3": 0.25, "Pd4": 0.14, "Pd5": 0.17, "Pd6": 0.34}, "spin_polarisation_at_fermi_level_percent": -45, "list_of_orders": [{"order": "parallel spins", "energy_meV_per_magnetic_atom": 0}, {"order": "spins opposed in none of the Fe1–Fe3 pairs at 2.73 Å, none of the Fe1–Fe1 pairs at 2.92 Å, none of the Fe2–Fe3 pairs at 3.72 Å and all of the Fe2–Fe2 pairs at 4.62 Å", "energy_meV_per_magnetic_atom": 17.6}, {"order": "spins opposed in none of the Fe1–Fe3 pairs at 2.73 Å, none of the Fe1–Fe1 pairs at 2.92 Å, half of the Fe2–Fe3 pairs at 3.72 Å and half of the Fe2–Fe2 pairs at 4.62 Å", "energy_meV_per_magnetic_atom": 27}, {"order": "spins opposed in all of the Fe1–Fe3 pairs at 2.73 Å, none of the Fe1–Fe1 pairs at 2.92 Å, none of the Fe2–Fe3 pairs at 3.72 Å and none of the Fe2–Fe2 pairs at 4.62 Å", "energy_meV_per_magnetic_atom": 115}]}, "ground_state": {"method": "r²SCAN", "program": "dft", "energy_above_hull_meV_per_atom": 41}, "notes_on_the_results": {"notes": ["By their coarse meshes of k-points, the list's energies can be several meV off.", "The polarisation is averaged over about 0.1 eV, and is negative since it favours the minority spin.", "This is the lowest state found from 37 collinear starts. The list's distances and energies, per Fe, are from rougher runs with fewer k-points, on the structure relaxed from parallel spins. With the two compared states relaxed and with the full k-points, the best other state lies 15.8 meV per Fe higher. The list leaves out further states, from +29 up."]}}